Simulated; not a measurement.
{"formula": "ZnAl2", "space_group": "I4/mmm", "property": "relaxed structure and formation energy", "method": {"name": "r²SCAN", "program": "dft", "known_error": "On alloys and other crystals with few anions or none in our tests, it missed measured formation enthalpies by 0.05 eV per atom and volumes by 1.5% on average. Its competing phases and elements may have used any of our builds. Put on one zero, their energies agreed within 0.13 meV per atom in nine of ten, but about one magnetic run in fifty ended in another state."}, "notes": ["A learned potential took the relaxation's first steps, and DFT finished it. No distortion of lower symmetry was looked for, except any that an order of spins or orbitals brings, so the crystal may be unstable against one.", "The hull is built from a list of measured and predicted phases of these elements, in the same method. Most of those were relaxed by a learned potential and then loosely by DFT, which in a few left the potential's cell as it was.", "The states at the Fermi level are averaged over about 0.1 eV.", "The formation energy is relative to hcp Zn and fcc Al."], "caution": "Some of these results are doubtful; see the notes after them.", "structure": {"cell": {"a": 2.819, "c": 11.691}, "sites": [["Zn", "2a", 0, 0, 0], ["Al", "4e", 0, 0, 0.336]], "relaxed_in": "r²SCAN", "before_relaxation": {"source": "a calculated one from the Alexandria database", "space_group": "I4/mmm", "cell": {"a": 2.842, "c": 11.938}, "sites": [["Zn", "2a", 0, 0, 0], ["Al", "4e", 0, 0, 0.3354]]}}, "values": {"formation_energy_eV_per_atom": 0.031, "energy_above_hull_meV_per_atom": 31, "cohesive_energy_eV_per_atom": 2.85, "band_gap_eV": 0.0, "states_at_fermi_level_per_eV_per_atom": 0.36, "unenhanced_sommerfeld_coefficient_mJ_per_K2_per_mol_of_atoms": 0.84, "density_g_per_cm3": 4.27, "volume_Å3_per_atom": 15.48, "magnetic_order": "none", "dimensions_of_bonding": 3, "is_polar": false, "nearest_neighbours_Å": {"Zn–Al": 2.77}, "neighbours": {"Zn": "8 Al at 2.77 Å and 4 Zn at 2.82 Å [cuboctahedron]", "Al": "4 Zn at 2.77 Å and 8 Al (4 at 2.82 and 4 at 2.83 Å) [cuboctahedron]"}, "lowest_mixture_of_other_formulas": [{"formula": "Al", "share_of_atoms": 0.667}, {"formula": "Zn", "share_of_atoms": 0.333}], "energy_above_that_mixture_meV_per_atom": 31}, "notes_on_the_results": {"notes": ["Another structure of this formula, one from the Materials Project in space group P-3m1, lies 4 meV per atom below the crystal, which counts as a tie, and has nearly the same volume.", "No lower state came from starting with parallel spins."]}, "run_times": {"relaxation_and_ground_state": ["The learned potential PET-MAD, first guess at the structure, which DFT may not use (3 atoms): 8 s on 4 vCPUs (Intel Xeon).", "r²SCAN single point, 4 runs (3 atoms): from 5 s (675 k-points, light settings) to 7 s (675 k-points, spin-polarised, light settings) on 4 vCPUs (AMD EPYC), summing to 25 s.", "r²SCAN relaxation (3 atoms, 800 k-points, 6 steps): 9 s on 4 vCPUs (AMD EPYC).", "r²SCAN relaxation (3 atoms, 4,608 k-points, 6 steps): 10 s on 16 vCPUs (AMD EPYC).", "r²SCAN single point with band energies (3 atoms, 1,125 k-points, bands at 387 k-points): 6 s on 4 vCPUs (AMD EPYC).", "Together these used 5.9 vCPU-minutes."]}}